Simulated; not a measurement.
{"formula": "Ga2AsP", "space_group": "P-4m2", "property": "point defect", "of": {"defect": "As on Ga's site"}, "method": {"name": "HSE06 supercell at one k-point, with the atoms held where r²SCAN left them after a search in PBEsol, and corrected for its size", "program": "VASP 6.6.1, with our DFT code for the band gap and the permittivities, and pydefect 0.10.1 for the correction", "known_error": "This sort of defect wasn't checked systematically, but donors' levels deeper than 0.1 eV were 0.3 eV from measured ones on average, and anion vacancies' 0.5 eV."}, "notes": ["Charges from +2 to 0 were calculated, in a supercell of 48 atoms whose images lie 10.4 Å apart. There, at one mean-value k-point, away from Γ, VASP relaxed nine defect structures with PBEsol, and then, with r²SCAN, the best at each charge that the defect held. A relaxation stops, often at its first step in the second functional, once it is predicted to gain under 4 meV more in the first or 8 meV in the second, and that gain is counted. One that runs out of steps may have up to 50 meV left. The size correction (after Kumagai and Oba) uses a static permittivity of 12.3.", "Only the nearest neighbours are listed, so longer bonds may be left out.", "The remaining notes are on the crystal's structure and ground state.", "The gap in r²SCAN is typically 20 to 30% too narrow, by our tests."], "caution": "Some of these results are doubtful; see the notes after them.", "structure": {"cell": {"a": 3.929, "c": 5.559}, "sites": [["Ga", "2g", 0, 0.5, 0.2585], ["As", "1a", 0, 0, 0], ["P", "1c", 0.5, 0.5, 0.5]], "relaxed_in": "r²SCAN", "starting_structure": "an ordered model of a disordered alloy, made by putting other elements into a structure from the Materials Project or the Crystallography Open Database and relaxing it with the learned potential PET-OMat"}, "values": {"host_band_gap_eV": 1.89, "stable_charges": [2, 1, 0], "further_charges_may_be_stable": true, "transition_levels": [{"charges": "+2/+1", "above_valence_band_eV": 0.58, "below_conduction_band_eV": 1.31}, {"charges": "+1/0", "above_valence_band_eV": 0.95, "below_conduction_band_eV": 0.94}]}, "ground_state": {"method": "r²SCAN", "program": "our DFT code", "energy_above_hull_meV_per_atom": 8, "magnetic_order": "none"}, "notes_on_the_results": {"notes": ["VASP then ran HSE06 on three of the defect's structures and on the perfect cell, with the atoms held. Those are the states that were stable in r²SCAN or might become so, and the hybrid hasn't tested any other charge. The valence-band top is the perfect cell's highest level, moved by r²SCAN's step from its k-point to the true top, and the gap of 1.9 eV is HSE06's by our DFT code.", "As the Fermi level rises through the gap, the defect's charge goes from +2 to +1, then 0. (+2/+1) lies 0.58 eV above the valence-band top and 1.31 eV below the conduction-band bottom. (+1/0) lies 0.95 eV above the valence-band top and 0.94 eV below the conduction-band bottom. No negative state was found to be stable in the gap.", "Counting from the valence-band top, the study from r²SCAN's energies, in the same gap, has (+2/+1) at 0.40 eV; (+1/0) at 0.82 eV.", "At a charge of +2, it has 2 P at 2.38 Å and 2 As at 2.46 Å, where Ga had 2 P at 2.38 Å and 2 As at 2.43 Å. At a charge of +1, with one unpaired electron and 79% of the atoms' spin on two P and three As, it has 2 P at 2.46 Å and 2 As at 2.50 Å, where Ga had 2 P at 2.38 Å and 2 As at 2.43 Å. At a charge of 0, it has 2 As at 2.54 Å and 2 P at 2.55 to 2.58 Å, where Ga had 2 P at 2.38 Å and 2 As at 2.43 Å.", "No run was made at a negative charge, since the search stops where PBEsol shows no level of the defect's own for more electrons, so such a state isn't ruled out.", "Another form of this crystal is 4 meV per atom lower, so this one may be unstable to a distortion that this supercell can't hold."]}, "run_times": {"this_property": ["Our DFT code, r²SCAN single point (4 atoms, 96 k-points): 5 s on 4 vCPUs (AMD EPYC).", "Our DFT code, HSE06 single point with band energies (4 atoms, 108 k-points, bands at 1 k-point): 13 s on 16 vCPUs (AMD EPYC).", "Our DFT code, r²SCAN single point with band energies (4 atoms, 216 k-points, bands at 4 k-points): 7 s on 4 vCPUs (AMD EPYC).", "Our DFT code, r²SCAN DFPT Γ-point phonons, permittivity and Born charges with their ground state (4 atoms, 245 k-points, 1,183-point k-mesh for the density and further k-points of its own for the field's response): 41 s on 4 vCPUs (AMD EPYC).", "pydefect, finite-size charge corrections, 8 runs: 2 to 3 s each on 4 vCPUs (AMD EPYC), summing to 17 s.", "Its runs, timed or not, include those on the perfect crystal, and the semilocal search for the defect's structures."]}}